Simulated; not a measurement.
{"formula": "CdAl2Te4", "space_group": "I-4", "property": "Pockels effect", "method": {"name": "r²SCAN perturbation theory for χ⁽²⁾, the Raman tensors and the Born charges, and r²SCAN+rVV10 finite displacements for the vibrations at Γ, in a clamped cell at 0 K and at low optical frequency", "program": "The DFT code, with our own scripts for combining those by Veithen, Gonze and Ghosez's formula", "known_error": "In our tests on ten bulk crystals with gaps over 1.5 eV in r²SCAN, a main entry was typically 16% from the measured one and 0.6 to 1.3 times it, but three or four times off against films of AlN and GaN, and other entries were rougher."}, "notes": ["r is in Voigt's notation, with x, y and z along a, b and c. Symmetry gives the entries that aren't listed, and all change sign in the inverted crystal.", "Each largest value is over all polarisations of the light and directions of the field. The field's sense, which isn't given, is the one that makes r positive, and its parts' signs follow that.", "A field E changes the refractive index n by −n³rE/2.", "The values leave out spin–orbit coupling.", "The remaining notes are on the crystal's structure and ground state.", "The gap in r²SCAN+rVV10 is typically 20 to 30% too narrow, by our tests.", "With spin–orbit coupling a gap in r²SCAN+rVV10 is usually too narrow, so it needn't be nearer the real one than the gap without."], "structure": {"cell": {"a": 6.193, "c": 11.782}, "sites": [["Cd", "2a", 0, 0, 0], ["Al", "2b", 0, 0, 0.5], ["Al", "2c", 0, 0.5, 0.25], ["Te", "8g", 0.2261, 0.2455, 0.6378]], "relaxed_in": "r²SCAN+rVV10", "starting_structure": "a calculated one from the Materials Project"}, "values": {"largest_r_pm_per_V": 4.48, "largest_n3r_pm_per_V": 86.0, "largest_n3r_over_the_permittivity_along_the_field_pm_per_V": 8.95, "of_the_largest_r": {"light_polarised": "at θ = 51° from z and φ = −40° from x", "field": "at θ = 62° from z and φ = −40° from x", "electrons_part_pm_per_V": 3.78, "ions_part_pm_per_V": 0.71, "clamped_permittivity_along_the_field": 9.61, "vibrations_that_give_most": [{"frequency_cm-1": 53, "part_pm_per_V": 0.77, "kinetic_energy": "66% on Te and 31% on Cd"}]}, "r_pm_per_V": {"r41": -3.99, "r63": -3.4, "r51": 0.71, "r13": 0.66}, "electrons_parts_pm_per_V": {"r41": -3.22, "r63": -3.2, "r51": 0.72, "r13": 0.72}, "ions_parts_pm_per_V": {"r41": -0.78, "r63": -0.2, "r51": -0.02, "r13": -0.06}, "refractive_indices_for_light_polarised": {"across c": 2.681, "along c": 2.671}}, "ground_state": {"method": "r²SCAN+rVV10", "program": "dft", "energy_above_hull_meV_per_atom": 0, "magnetic_order": "none"}, "notes_on_the_results": {"notes": ["The electrons' response keeps r²SCAN's own gap, which is about 2.2 eV on its k-mesh, though a mesh can miss the band edges. The cell is clamped, as above its acoustic resonances, so the part that a piezoelectric strain adds is left out.", "The product n³r is largest for about the same light and field as r.", "The ratio of n³r to the clamped permittivity along the field is largest for about the same light and field as r."]}, "run_times": {"this_property": ["r²SCAN DFPT Raman tensors and χ⁽²⁾ with their ground state (7 atoms, 4×4×4 k-mesh, 6×6×6 k-mesh for the density and further k-points of its own for the field's response): 12 s on one H100 GPU.", "r²SCAN+rVV10 finite-difference Γ-point phonons with their ground state (7 atoms, 75 k-points): 1.8 min on 4 vCPUs (Intel Xeon 6975P-C).", "r²SCAN DFPT permittivity and Born charges with their ground state (7 atoms, 75 k-points, 7×7×7 k-mesh for the density and further k-points of its own for the field's response): 80 s on 4 vCPUs (AMD EPYC 9R45).", "Together these used 13 vCPU-minutes and 12 s of an H100."]}}